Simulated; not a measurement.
{"formula": "SiI4", "space_group": "Pa-3", "property": "relaxed structure and ground state", "method": {"name": "BEEF-vdW", "program": "VASP 6.6.1", "in_general": "The crystal is relaxed with density functional theory in VASP, a plane-wave PAW code, using BEEF-vdW, a nonlocal van der Waals functional that was trained on molecules, solids and surfaces, with spin. DFT starts from a learned potential's guess (PET-MAD or PET-OMat) where that lies near the starting structure, and from the starting structure too where the guess goes far. A few collinear magnetic orders are tried wherever a moment survives, and the relaxation keeps the starting symmetry unless such an order lowers it. All this is at 0 K, for perfectly ordered crystals, without zero-point energy, spin–orbit coupling or a Hubbard U. VASP gives the energies, forces and stresses, and our own optimiser moves the atoms and the cell, with the stress corrected for the finite cutoff.", "caveats": ["Spin–orbit coupling, which is left out, may narrow this gap. In our tests on 207 iodides, pooled over methods from PBE and r²SCAN to hybrids and G₀W₀, it took 0.2 eV off the gap in the median, and up to 0.5."]}, "values": {"volume_Å3_per_atom": 51.7, "density_g_per_cm3": 3.44, "formation_energy_eV_per_atom": -0.384, "band_gap_eV": 2.8, "least_direct_gap_eV": 2.8, "magnetic_order": "none"}, "structure": {"cell": {"a": 12.741}, "sites": [["Si", "8c", 0.1312, 0.1312, 0.1312], ["I", "8c", 0.2428, 0.2428, 0.2428], ["I", "24d", 0.0131, 0.2432, 0.026]], "relaxed_in": "BEEF-vdW", "starting_structure": "a measured one from the Crystallography Open Database", "before_relaxation": {"space_group": "Pa-3", "cell": {"a": 11.98}, "sites": [["Si", "8c", 0.1307, 0.1307, 0.1307], ["I", "8c", 0.2471, 0.2471, 0.2471], ["I", "24d", 0.0081, 0.248, 0.02]]}}, "measured": ["Measured at an unlisted temperature: a = 11.980 Å (Monatshefte für Chemie 131, 813, 2000; COD 1525681). The relaxed volume is 20.3% larger. In the measured cell, the relaxed fractional coordinates put every atom within 0.11 Å of its measured place."], "notes_on_the_results": {"notes": ["Relaxed SiI₄: space group Pa-3, 40 atoms in the primitive cell, 51.70 Å³ per atom, 3.44 g/cm³", "Neighbours: Si has 4 I (1 at 2.46 and 3 at 2.47 Å) [SiI₄ tetrahedron]. I1 has 1 Si at 2.46 Å. I2 has 1 Si at 2.47 Å.", "The strongest bonds, judged by their lengths, form separate SiI₄ groups, and the shortest contact between those is I–I at 4.53 Å.", "Formation energy: −0.384 eV per atom, from Si (space group Fd-3m) and solid I₂ (space group Cmce).", "Magnetism: no moments survive from a start with parallel spins.", "Band gap (BEEF-vdW): 2.80 eV, direct, at Γ. Spin–orbit coupling, which is left out, may narrow this gap. In our tests on 207 iodides, pooled over methods from PBE and r²SCAN to hybrids and G₀W₀, it took 0.2 eV off the gap in the median, and up to 0.5."]}, "run_times": {"this_calculation": ["VASP, BEEF-vdW single point (40 atoms, 4 k-points, spin-polarised, light settings): 2.1 min on 32 vCPUs (Intel Xeon).", "The learned potential PET-OMat, finite-difference Hessian to precondition DFT's relaxation, 2 runs (40 atoms): 8 s each on 4 vCPUs (Intel Xeon).", "VASP, BEEF-vdW relaxation, 2 runs (40 atoms): 11 min (3×3×3 k-mesh, 3 steps) and 14 min (4 k-points, 5 steps) on 32 vCPUs.", "VASP, BEEF-vdW single point with band energies (40 atoms, 4 k-points, bands at 8 k-points): 6.9 min on 32 vCPUs (AMD EPYC).", "Together these used 18 vCPU-hours."]}}